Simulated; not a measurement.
{"series": "Knocking O, kicked with any ligands of its own, off bare TiN(100), along the normal, after a modification (2 in the cell, or 2.8 per nm²)", "what_changes": "the modifier, and with it the site", "about": "These values are gathered from the members' own records, and the series may have further members that aren't given here. A pair of members is compared in the methods that have both. The methods disagree on it if two put it in opposite orders, each by more than any stated margin, and it's otherwise too close to tell if one is within that margin. Signs are counted likewise. A percentage is null where the mean size is within the margin. Agreement between methods doesn't show that they're right.", "quantities": [{"quantity": "the least kick that takes it off, in eV", "methods_and_checks": ["Molecular dynamics in r²SCAN in VASP, on few k-points, with each threshold found to within 3%. Where surfaces are compared, each has one site, chosen for its few bonds to the host, and beside a foreign atom if any is. It needn't be the easiest site. A group's atoms all get the same velocity, and the threshold for a recoil of just one of them could be quite different. A sample was searched again in other functionals. Three thresholds in r²SCAN were checked against electron-beam damage. A threshold's largest part is the energy to free an atom, which was checked by 24 elements' cohesive energies, without zero-point or spin–orbit terms. In r²SCAN those are a mean of 0.36 eV (6%) off, and the differences between elements 0.51 eV (25%), of which 94% have the right sign. The three thresholds meet the marks that were set beforehand, and those differences miss theirs, of 20%. Neither check has a surface of this sort, so it's unchecked."], "members": [{"member": "N replaced by 2 O: O from atom 62, with 1 bond to Ti", "r²SCAN": 8.33}, {"member": "N replaced by O: O from atom 62, with 5 bonds to Ti", "r²SCAN": 9.05}, {"member": "added O: O from atom 64, with 1 bond to Ti", "r²SCAN": 7.93}]}, {"quantity": "the frozen removal energy, in eV", "methods_and_checks": ["In VASP, on few k-points. The energy to take the kicked atoms far away with every atom frozen, theirs and the slab's, as single points on the r²SCAN structure. The slab and the free atoms are each neutral, and each the lowest that a few starting spins led to. The other methods start from r²SCAN's electronic states, and only rVV10 has long-range dispersion. Nothing relaxes, so it's more than a desorption energy. It can't be measured."], "members": [{"member": "N replaced by 2 O: O from atom 62, with 1 bond to Ti", "r²SCAN": 7.45, "r²SCAN+rVV10": 7.49, "PBEsol": 8.03, "RPBE": 7.35}, {"member": "N replaced by O: O from atom 62, with 5 bonds to Ti", "r²SCAN": 8.09, "r²SCAN+rVV10": 8.21, "PBEsol": 8.43, "RPBE": 7.38}, {"member": "added O: O from atom 64, with 1 bond to Ti", "r²SCAN": 7.13, "r²SCAN+rVV10": 7.17, "PBEsol": 7.71, "RPBE": 7.02}], "agreement": {"margin": 0.1, "all methods": {"on_each_member's_sign": {"agree": 3, "disagree": 0}, "on_each_pair's_order": {"agree": 2, "disagree": 0, "too_close_to_tell": 1}}, "r²SCAN+rVV10 against r²SCAN": {"on_each_member's_sign": {"agree": 3, "disagree": 0}, "on_each_pair's_order": {"agree": 3, "disagree": 0}, "mean_difference": 0.0667, "mean_absolute_difference_as_percent_of_the_mean_size": 0.9, "mean_absolute_difference_in_changes_between_members_as_percent_of_their_mean_size": 8.3}, "PBEsol against r²SCAN": {"on_each_member's_sign": {"agree": 3, "disagree": 0}, "on_each_pair's_order": {"agree": 3, "disagree": 0}, "mean_difference": 0.5, "mean_absolute_difference_as_percent_of_the_mean_size": 6.6, "mean_absolute_difference_in_changes_between_members_as_percent_of_their_mean_size": 25.0}, "RPBE against r²SCAN": {"on_each_member's_sign": {"agree": 3, "disagree": 0}, "on_each_pair's_order": {"agree": 2, "disagree": 0, "too_close_to_tell": 1}, "mean_difference": -0.307, "mean_absolute_difference_as_percent_of_the_mean_size": 4.1, "mean_absolute_difference_in_changes_between_members_as_percent_of_their_mean_size": 63.5}}}]}